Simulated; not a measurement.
{"formula": "Ce(CN2)Br", "space_group": "P2_1/m", "property": "refractive index and optical absorption", "method": {"name": "r²SCAN by independent particles, moved to HSE06's gap, without excitons, local fields, phonons or spin–orbit coupling", "program": "dft", "known_error": "We have no test on magnets, and in our tests on 54 other crystals with direct gaps over 1.2 eV, it missed the refractive index measured below the gap by 3% on average."}, "notes": ["Spin–orbit coupling, which is left out, splits a partly filled f shell, and may change the gap and this spectrum markedly.", "The onsets share the error of HSE06's gap. We have no test on such magnets, and in our tests on 44 magnetic insulators of 3d metals HSE06 missed the measured gap by 0.7 eV on average.", "The remaining notes are on the crystal's structure and ground state.", "r²SCAN leaves the 4f electron of trivalent Ce at the Fermi level, which can make an insulator a metal. A partly filled 4f shell has several states in r²SCAN, and a calculation can end in one that is up to 0.1 eV per atom above the lowest.", "r²SCAN can choose the wrong magnetic order, or give one to a crystal that really has none."], "caution": "The crystal's structure or ground state is in some doubt; see the notes after the results.", "values": {"refractive_index_at_long_wavelengths": 1.99, "electronic_permittivity": 3.96, "refractive_index_at_589_nm": 2.02, "refractive_index_at_589_nm_by_polarisation": {"nearly perpendicular to the ac plane": 1.89, "at 20° from c": 1.91, "at 10° from a": 2.25}, "birefringence_at_long_wavelengths": 0.343, "birefringence_at_589_nm": 0.364, "abbe_number": 44, "onset_of_direct_absorption_at_1_per_μm_eV": 4.24, "onset_above_band_gap_eV": 0.06, "onset_of_direct_absorption_at_10_per_μm_eV": 6.01, "direct_absorption_at_589_nm_per_μm": 0, "efficiency_of_an_ideal_solar_cell_0.5_μm_thick_by_direct_absorption_percent": 0.0}, "structure": {"cell": {"a": 5.377, "b": 4.032, "c": 7.785, "beta": 99.66}, "sites": [["Ce", "2e", 0.172, 0.25, 0.2242], ["C", "2e", 0.3502, 0.25, 0.8633], ["N", "2e", 0.1267, 0.25, 0.8851], ["N", "2e", 0.5701, 0.25, 0.8461], ["Br", "2e", 0.7405, 0.25, 0.4532]], "relaxed_in": "r²SCAN", "starting_structure": "a calculated one from the Open Quantum Materials Database"}, "ground_state": {"method": "r²SCAN", "program": "dft", "energy_above_hull_meV_per_atom": 0, "magnetic_order": "antiferromagnetic", "kind_of_order_is_decided_in_this_method": false}, "notes_on_the_results": {"notes": ["Every transition is moved up by 3.23 eV, which makes the least direct gap 4.24 eV, as in HSE06. The band gap in HSE06 is 4.19 eV, and without phonons nothing is absorbed between the two.", "The transition across r²SCAN's least direct gap is forbidden or nearly so: its Kane energy 2|p|²/m is under 0.01 eV. No transition at that point up to 3.0 eV higher has a mean Kane energy of 1 eV.", "The polarisations' onsets lie close together: their spread, from where one reaches 1 per μm to where all do, is 0.04 eV.", "Up to 11 eV, the mean ε₂, smoothed by 0.1 eV, has peaks of 0.17 at 5.1 eV, 1.7 at 6.3 eV, 3.6 at 7.1 eV and 7.2 at 9.5 eV.", "The shift exceeds the gap that it corrects, so the strength of the absorption near the edge is uncertain. Where that absorption is strong, the index is uncertain too, even at long wavelengths. In a magnet one shift for all transitions is crude, and those within an ion's own shell, which colour many such crystals, are missing. Its magnetic order, with its orbitals, has less symmetry than the given structure, and so adds to any difference between polarisations. Domains, or warmth, would average that part out. Local fields, which are strong in a molecule or a molecular ion, would lower the index most along its bonds, and can halve the birefringence. r²SCAN misplaces the f levels of Ce, so the transitions from or to them are unreliable.", "The remaining notes are on the crystal's structure and ground state.", "The magnetic order is undecided, since the states that were compared may fill their orbitals differently.", "Beside the open 4f shell of trivalent Ce, the gap in r²SCAN usually opens at the 4f levels, and one of this size was typically a third of HSE06's in our tests."]}, "run_times": {"this_property": ["HSE06 single point with band energies (20 atoms, 24 k-points, bands at 5 k-points, spin-polarised): 36 min on 16 vCPUs (Intel Xeon).", "r²SCAN single point with independent-particle optics, 2 runs (20 atoms, 120 k-points, spin-polarised): 7.2 min (1 k-point for the optics, 75 empty bands) and 26 min (116 empty bands, k·p interpolation between the k-points) on 16 vCPUs (Intel Xeon).", "Together these used 18 vCPU-hours."]}}